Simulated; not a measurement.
{"material": "amorphous SiO₂/largely crystalline HfO₂ with an oxide layer of 50% Ba and 50% Th", "family": "dipole layers between amorphous silica and largely crystalline hafnia", "design": {"dopant": "Ba", "codopant": "Th", "share": 50}, "added_cations_1e14_per_cm2": {"Ba": 3.63, "Th": 3.63}, "method": "Learned potentials made this structure. NEP89 quenched the two films, and PET-MAD relaxed them, and then, with every mass set to 25 u, melted the middle of the stack at 5000 K, held it at 3200 K for 4.5 ps, cooled it to 1400 K in 9 ps and then to 100 K, and relaxed it. r²SCAN at 500 eV (PAW, Γ point, dipole correction) then relaxed it for up to 12 steps, towards 0.12 eV/Å. Atoms tagged 0 stayed where the potentials put them, and those tagged 2 moved as one body. The undoped stacks' and crystalline oxides' values were calculated beforehand in the DFT code, with the same PAW files. A threshold shift is the vacuum step of a blank, which is the same stack with a layer of HfO₂, less this stack's.", "check_against_measurements": "This method missed its check: for six elements, differences between mean shifts were 0.32 V off, where 0.25 was allowed and predicting no change gives 0.44. That supports a large change's direction, and not its size. The other quantities are unchecked. No measured shift was compared for Ba. No measured shift was compared for Th.", "limits": "There is no silicon channel, gate metal or fixed charge, and the layer was put at the interface by hand. The potentials have no explicit long-range electrostatics. PET-MAD's energies favour large dipoles more than r²SCAN's do, so it probably exaggerates differences between layers. The slab's free faces can set its gap. The melt's height is fixed by an assumed volume for each oxide, which the added thickness mostly repeats.", "note": "This is one small glass. Its step scatters from glass to glass by 0.6 to 1.2 V, depending on the layer, so only the mean of many is a prediction. A state's shares are as the DFT code divides it among the atoms, and another division would give other shares.", "zero_of_the_shifts": "The blank only adds HfO₂ to HfO₂, which should shift nothing, yet its vacuum step lies 0.26 ± 0.05 V from that of the stack with no layer, for an unknown cause. So the zero of these shifts is unsure by about that much, and those from the blank were mostly more negative than the measured ones.", "threshold_shift_of_all_cells_V": {"mean": -1.018, "standard_error": 0.074, "cells": 128, "mean_from_the_stack_with_no_layer": -0.753}, "r2SCAN": {"vacuum_step_hafnia_less_silica_eV": -1.033, "slab_gap_eV": 4.146, "highest_filled_state_shares": {"O": 0.94, "Si": 0.04, "Hf": 0.0, "Th": 0.0, "Ba": 0.02}, "lowest_empty_state_shares": {"O": 0.45, "Si": 0.0, "Hf": 0.53, "Th": 0.02, "Ba": 0.0}, "threshold_shift_V": -0.822, "largest_force_left_eV_per_angstrom": 0.119, "dopants": {"Ba": {"effective_coordination_number": 4.76, "oxygen_bond_angstrom": 2.683, "share_of_its_oxygens_on_Si": 0.56, "share_of_its_oxygens_on_Hf": 0.44}, "Th": {"effective_coordination_number": 5.96, "oxygen_bond_angstrom": 2.346, "share_of_its_oxygens_on_Si": 0.29, "share_of_its_oxygens_on_Hf": 0.71}}, "Si_O_Si_bridges": 42, "oxygens_on_one_Si": 12, "O_O_bonds": 0}, "structure_from_the_learned_potentials": {"cell_angstrom": [10.5, 10.5, 30.0], "elements": "O O O O O O O O O O Si O O Si O Si O Si Si Si O O Si O Si Si O O O O O O O O O Si Si Si Si O O O O Si Si Si Si O O O O O O Si O Si Si Si O Si Si O O O Si O O O O O O O Hf O O Hf O O O Hf Hf O Hf O Hf Hf Hf Hf O Hf O O Hf O O O Hf Hf Hf O O O O O O O O O O O O Hf Hf O Hf Hf O O O Hf O O Hf O O O O O Hf O O O O O O Hf O O Hf O O O O Hf O Th Th Th Ba O O Ba Ba O O Ba O O Th O O O O O", "tags": "00000010100110011001011100111000000101111111001101010010101110101011111111121122221111221121212211222221111222121122121111112121212212212211222211111111111111111111", "positions_angstrom": [[5.554, 1.892, 6.345], [6.562, 4.452, 5.837], [10.26, 9.547, 7.783], [0.335, 1.472, 8.901], [4.855, 10.169, 7.71], [3.696, 0.195, 5.369], [8.352, 4.284, 12.594], [0.95, 10.071, 5.456], [3.696, 6.381, 13.41], [6.982, 8.707, 7.811], [5.445, 3.518, 6.64], [8.215, 9.834, 20.658], [4.61, 0.832, 11.592], [2.313, 3.588, 6.273], [0.058, 5.784, 8.048], [4.834, 6.674, 9.972], [4.907, 7.557, 11.337], [0.138, 5.9, 6.434], [1.889, 1.726, 8.505], [9.735, 5.528, 17.352], [4.656, 7.613, 8.615], [10.487, 8.141, 12.272], [3.8, 7.696, 12.491], [7.747, 3.753, 9.935], [2.177, 0.62, 5.829], [10.296, 10.442, 9.111], [1.056, 7.003, 10.075], [2.344, 1.663, 12.551], [7.077, 1.348, 11.148], [8.821, 9.131, 5.752], [3.919, 3.954, 6.182], [5.776, 3.847, 8.229], [0.394, 7.495, 6.084], [2.238, 0.575, 7.438], [6.264, 9.827, 5.569], [6.011, 0.132, 11.265], [7.304, 8.705, 6.197], [3.308, 1.766, 11.299], [0.422, 5.604, 9.595], [4.472, 8.708, 13.613], [8.959, 0.107, 10.001], [6.174, 5.807, 9.986], [2.482, 8.374, 11.859], [2.761, 4.522, 10.816], [7.601, 5.665, 6.28], [6.919, 4.729, 9.034], [8.715, 1.115, 11.287], [6.07, 9.458, 15.312], [7.612, 5.646, 7.902], [3.538, 5.762, 10.153], [9.173, 5.46, 5.833], [8.04, 8.796, 17.136], [2.057, 3.175, 7.821], [10.387, 9.056, 6.24], [0.821, 9.63, 10.168], [5.102, 0.3, 6.226], [6.168, 8.847, 13.799], [5.566, 8.991, 8.575], [1.445, 4.384, 9.904], [1.002, 8.276, 11.061], [8.836, 3.949, 11.118], [7.103, 7.134, 5.743], [10.051, 8.498, 19.557], [1.957, 2.213, 5.407], [3.165, 4.849, 13.64], [1.336, 4.87, 5.923], [5.911, 9.624, 10.017], [2.216, 4.782, 14.954], [3.794, 3.309, 10.966], [9.698, 5.258, 10.606], [2.748, 1.38, 9.817], [6.524, 9.816, 12.583], [6.406, 0.262, 16.971], [1.629, 9.86, 20.046], [2.248, 7.831, 16.041], [1.272, 7.356, 23.098], [4.223, 3.8, 17.217], [9.32, 3.941, 17.574], [8.271, 5.99, 24.574], [10.022, 4.69, 24.203], [4.774, 2.106, 23.101], [4.774, 5.987, 24.571], [8.092, 8.436, 19.127], [8.134, 1.938, 20.978], [3.802, 8.968, 15.71], [4.796, 8.544, 19.168], [6.52, 9.939, 24.2], [6.524, 4.694, 24.201], [6.584, 4.347, 19.079], [6.651, 0.781, 20.483], [6.52, 8.467, 22.809], [6.912, 4.525, 16.11], [1.271, 2.105, 23.103], [10.386, 4.528, 20.143], [1.27, 8.796, 24.624], [8.27, 0.737, 24.578], [7.425, 3.288, 17.505], [10.209, 0.006, 20.57], [10.02, 9.941, 24.201], [3.023, 3.216, 22.817], [10.022, 3.217, 22.815], [8.269, 8.796, 24.621], [4.775, 3.547, 24.628], [2.582, 0.008, 15.377], [2.72, 4.502, 19.223], [4.82, 7.176, 20.941], [4.708, 4.674, 20.709], [4.768, 0.737, 24.573], [10.022, 8.466, 22.811], [3.022, 8.468, 22.811], [3.289, 7.191, 18.855], [8.271, 7.355, 23.096], [3.094, 5.991, 20.504], [0.806, 5.587, 17.642], [4.771, 7.355, 23.097], [3.023, 4.69, 24.203], [8.935, 6.391, 18.501], [1.272, 5.986, 24.572], [6.534, 9.843, 18.874], [6.379, 5.804, 20.452], [1.214, 1.767, 20.993], [10.073, 0.962, 18.894], [4.566, 3.251, 19.194], [1.386, 2.411, 16.764], [8.273, 3.548, 24.628], [8.142, 6.952, 20.921], [10.019, 5.938, 22.616], [3.084, 1.838, 18.934], [8.272, 2.104, 23.103], [4.856, 1.962, 20.934], [1.271, 3.544, 24.631], [3.014, 0.689, 22.617], [6.145, 1.836, 18.545], [3.022, 5.94, 22.617], [10.017, 0.688, 22.618], [3.001, 0.66, 20.545], [4.771, 8.795, 24.624], [6.519, 0.689, 22.617], [10.066, 6.375, 20.407], [4.606, 9.897, 20.548], [1.269, 0.736, 24.575], [6.523, 5.939, 22.614], [6.524, 3.218, 22.814], [3.02, 9.942, 24.202], [9.556, 2.504, 11.05], [0.792, 2.954, 18.854], [2.961, 5.797, 16.961], [3.205, 2.3, 15.613], [0.833, 9.576, 17.491], [5.156, 1.368, 15.863], [6.998, 7.496, 13.967], [0.761, 10.463, 13.382], [10.148, 5.943, 13.484], [7.768, 1.586, 16.442], [9.275, 6.126, 15.926], [6.826, 2.648, 13.932], [4.351, 9.633, 17.509], [4.272, 3.717, 13.867], [7.038, 6.867, 16.185], [4.812, 7.091, 16.27], [2.167, 4.784, 12.321], [6.357, 7.192, 18.878], [9.005, 0.68, 12.778], [1.371, 6.972, 21.0]]}, "structure_after_r2SCAN": {"cell_angstrom": [10.5, 10.5, 30.0], "elements": "O O O O O O O O O O Si O O Si O Si O Si Si Si O O Si O Si Si O O O O O O O O O Si Si Si Si O O O O Si Si Si Si O O O O O O Si O Si Si Si O Si Si O O O Si O O O O O O O Hf O O Hf O O O Hf Hf O Hf O Hf Hf Hf Hf O Hf O O Hf O O O Hf Hf Hf O O O O O O O O O O O O Hf Hf O Hf Hf O O O Hf O O Hf O O O O O Hf O O O O O O Hf O O Hf O O O O Hf O Th Th Th Ba O O Ba Ba O O Ba O O Th O O O O O", "tags": "00000010100110011001011100111000000101111111001101010010101110101011111111121122221111221121212211222221111222121122121111112121212212212211222211111111111111111111", "positions_angstrom": [[5.554, 1.892, 6.345], [6.562, 4.452, 5.837], [10.26, 9.547, 7.783], [0.335, 1.472, 8.901], [4.855, 10.169, 7.71], [3.696, 0.195, 5.369], [8.272, 4.306, 12.565], [0.95, 10.071, 5.456], [3.612, 6.576, 13.443], [6.982, 8.707, 7.811], [5.445, 3.518, 6.64], [7.91, 10.381, 20.657], [4.589, 0.929, 11.582], [2.313, 3.588, 6.273], [0.058, 5.784, 8.048], [4.828, 6.686, 9.982], [4.88, 7.576, 11.347], [0.138, 5.9, 6.434], [1.889, 1.726, 8.505], [9.454, 5.992, 17.354], [4.656, 7.613, 8.615], [10.457, 8.147, 12.241], [3.756, 7.836, 12.464], [7.788, 3.758, 9.891], [2.177, 0.62, 5.829], [10.296, 10.442, 9.111], [1.036, 7.027, 10.041], [2.291, 1.739, 12.538], [7.056, 1.411, 11.071], [8.821, 9.131, 5.752], [3.919, 3.954, 6.182], [5.776, 3.847, 8.229], [0.394, 7.495, 6.084], [2.238, 0.575, 7.438], [6.264, 9.827, 5.569], [5.976, 0.219, 11.224], [7.304, 8.705, 6.197], [3.266, 1.834, 11.302], [0.405, 5.617, 9.6], [4.325, 8.942, 13.553], [8.936, 0.138, 9.956], [6.164, 5.8, 9.997], [2.449, 8.461, 11.785], [2.723, 4.589, 10.81], [7.601, 5.665, 6.28], [6.919, 4.729, 9.034], [8.68, 1.134, 11.252], [5.865, 9.787, 15.278], [7.612, 5.646, 7.902], [3.522, 5.79, 10.107], [9.173, 5.46, 5.833], [7.705, 9.347, 17.162], [2.057, 3.175, 7.821], [10.387, 9.056, 6.24], [0.8, 9.652, 10.164], [5.102, 0.3, 6.226], [6.005, 9.087, 13.816], [5.566, 8.991, 8.575], [1.428, 4.394, 9.884], [0.97, 8.287, 11.035], [8.829, 3.961, 11.117], [7.103, 7.134, 5.743], [9.732, 9.024, 19.555], [1.957, 2.213, 5.407], [2.983, 5.089, 13.639], [1.336, 4.87, 5.923], [5.876, 9.66, 10.012], [1.965, 5.112, 14.901], [3.752, 3.38, 11.008], [9.692, 5.277, 10.624], [2.757, 1.422, 9.812], [6.468, 9.935, 12.559], [6.193, 0.622, 16.97], [1.324, 10.38, 19.971], [2.005, 8.244, 15.955], [0.926, 7.895, 23.071], [3.922, 4.23, 17.174], [9.014, 4.418, 17.605], [7.926, 6.529, 24.547], [9.676, 5.23, 24.176], [4.428, 2.646, 23.074], [4.428, 6.526, 24.543], [7.774, 8.955, 19.158], [7.764, 2.504, 20.951], [3.589, 9.368, 15.656], [4.471, 9.023, 19.18], [6.174, 10.478, 24.173], [6.179, 5.233, 24.174], [6.266, 4.852, 19.03], [6.322, 1.308, 20.468], [6.175, 9.006, 22.781], [6.648, 4.925, 16.098], [0.925, 2.644, 23.075], [10.114, 5.067, 20.108], [0.925, 9.335, 24.596], [7.924, 1.277, 24.55], [7.133, 3.709, 17.503], [9.902, 0.526, 20.534], [9.674, 10.48, 24.174], [2.677, 3.756, 22.789], [9.676, 3.756, 22.788], [7.923, 9.336, 24.593], [4.43, 4.086, 24.6], [2.313, 0.383, 15.401], [2.421, 4.966, 19.191], [4.48, 7.678, 20.918], [4.385, 5.187, 20.672], [4.423, 1.277, 24.546], [9.676, 9.006, 22.784], [2.676, 9.007, 22.784], [2.986, 7.641, 18.804], [7.926, 7.894, 23.068], [2.752, 6.48, 20.463], [0.53, 6.035, 17.596], [4.425, 7.894, 23.069], [2.677, 5.23, 24.176], [8.646, 6.903, 18.461], [0.927, 6.525, 24.544], [6.193, 10.313, 18.925], [6.052, 6.297, 20.427], [0.881, 2.281, 20.951], [9.738, 1.471, 18.864], [4.259, 3.744, 19.163], [1.058, 2.83, 16.734], [7.927, 4.087, 24.6], [7.805, 7.472, 20.89], [9.673, 6.477, 22.588], [2.787, 2.308, 18.884], [7.926, 2.643, 23.075], [4.514, 2.483, 20.91], [0.925, 4.084, 24.603], [2.668, 1.228, 22.589], [5.842, 2.296, 18.527], [2.676, 6.479, 22.589], [9.672, 1.228, 22.59], [2.678, 1.172, 20.521], [4.426, 9.334, 24.597], [6.173, 1.228, 22.589], [9.75, 6.887, 20.405], [4.247, 10.399, 20.536], [0.923, 1.276, 24.548], [6.178, 6.478, 22.586], [6.179, 3.757, 22.786], [2.674, 10.481, 24.174], [9.552, 2.518, 11.072], [0.513, 3.444, 18.807], [2.69, 6.24, 16.892], [2.947, 2.614, 15.672], [0.542, 10.059, 17.44], [4.897, 1.64, 15.809], [6.782, 7.716, 14.055], [0.709, 10.493, 13.314], [9.92, 6.066, 13.528], [7.49, 2.013, 16.439], [8.989, 6.56, 15.917], [6.532, 2.927, 13.911], [4.102, 10.015, 17.457], [4.054, 3.941, 13.921], [6.759, 7.24, 16.279], [4.536, 7.48, 16.249], [2.086, 4.962, 12.271], [6.045, 7.68, 18.861], [8.961, 0.633, 12.718], [1.052, 7.5, 20.968]]}, "run_times": ["melt and quench of 2 cells with the learned potential PET-MAD, 64 runs (164 atoms): 2,105 to 6,146 s each on 4 vCPUs (AMD EPYC, Intel Xeon).", "r²SCAN relaxation, 128 runs (164 atoms): 163 to 2,644 s each on 16 vCPUs (AMD EPYC, Intel Xeon).", "HSE06 single point, 4 runs (164 atoms): 470 to 730 s each on 16 vCPUs (AMD EPYC, Intel Xeon)."]}